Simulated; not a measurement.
{"formula": "Ti2FeNiSb2", "space_group": "R3m", "property": "Seebeck coefficient against doping and temperature", "of": {"carriers": "holes"}, "method": {"name": "Boltzmann equation at a constant relaxation time, on HSE06's bands with spin–orbit coupling", "program": "The DFT code and BoltzTraP2 26.3.1", "known_error": "In our only tests with gaps over 1 eV in r²SCAN, on three oxides and TiCoSb, whose gaps reach 2.2 eV, it fell short of all 14 measured coefficients, typically by a third. Our tests had bands that were fitted to HSE06's levels at fewer k-points."}, "notes": ["In an intermetallic compound of a transition metal, HSE06 can make the gap far too wide.", "Each mass is that of one parabolic band with as many holes and the same conductivity or Seebeck coefficient. Those are of the holes alone, and count the undoped crystal's own among them.", "The values without an axis are for grains of all orientations side by side.", "While one sign of carrier conducts, the coefficient depends on how the relaxation time changes with energy, and not on its length. The second set of values has scattering in proportion to the density of states, which in doped crystals missed measurements by more, nearly always falling short, and sometimes had the wrong sign.", "Doping only moves the Fermi level in the static crystal's bands, which is crude at 10²¹ per cm³. Phonon drag and polarons are left out, and whether the crystal can be so doped or so heated isn't calculated."], "caution": "Some of these results are doubtful; see the notes after them.", "structure": {"cell": {"a": 4.176, "c": 20.228}, "sites": [["Ti", "3a", 0, 0, 0], ["Ti", "3a", 0, 0, 0.4927], ["Fe", "3a", 0, 0, 0.1182], ["Ni", "3a", 0, 0, 0.6221], ["Sb", "3a", 0, 0, 0.2447], ["Sb", "3a", 0, 0, 0.7483]], "relaxed_in": "r²SCAN", "starting_structure": "a calculated one from the Materials Project"}, "values": {"net_doping_per_cm3": [1e+18, 1e+19, 1e+20, 1e+21], "seebeck_coefficient_microvolt_per_K": {"300 K": [636, 439, 253, 116], "600 K": [765, 567, 371, 193], "900 K": [811, 626, 429, 238]}, "seebeck_coefficient_with_scattering_by_density_of_states_microvolt_per_K": {"300 K": [515, 320, 148, 38], "600 K": [654, 456, 263, 100], "900 K": [724, 533, 337, 156]}, "seebeck_coefficient_by_axis_microvolt_per_K": {"a": {"300 K": [658, 461, 271, 124], "600 K": [778, 580, 384, 201], "900 K": [820, 637, 439, 247]}, "c": {"300 K": [617, 420, 236, 106], "600 K": [750, 552, 356, 182], "900 K": [799, 612, 415, 225]}}, "conductivity_over_relaxation_time_1e18_per_ohm_m_s": {"300 K": [0.027, 0.27, 2.6, 21], "600 K": [0.02, 0.2, 1.9, 17], "900 K": [0.016, 0.15, 1.5, 14]}, "conductivity_over_relaxation_time_by_axis_1e18_per_ohm_m_s": {"a": {"300 K": [0.019, 0.19, 1.9, 18], "600 K": [0.016, 0.16, 1.6, 15], "900 K": [0.013, 0.13, 1.3, 12]}, "c": {"300 K": [0.043, 0.43, 3.9, 28], "600 K": [0.027, 0.27, 2.7, 23], "900 K": [0.02, 0.2, 2.0, 18]}}, "undoped_seebeck_coefficient_microvolt_per_K": {"900 K": 248}, "undoped_seebeck_coefficient_with_scattering_by_density_of_states_microvolt_per_K": {"900 K": 473}, "undoped_seebeck_coefficient_by_axis_microvolt_per_K": {"a": {"900 K": 210}, "c": {"900 K": 305}}, "undoped_conductivity_over_relaxation_time_1e18_per_ohm_m_s": {"900 K": 0.0026}, "undoped_conductivity_over_relaxation_time_by_axis_1e18_per_ohm_m_s": {"a": {"900 K": 0.0023}, "c": {"900 K": 0.0031}}, "undoped_carriers_of_each_sign_per_cm3": {"900 K": 1e+17}, "fermi_level_below_the_valence_band_top_eV": {"300 K": [-0.11, -0.05, 0.01, 0.1], "600 K": [-0.31, -0.19, -0.07, 0.06], "900 K": [-0.54, -0.36, -0.18, 0.01]}, "conductivity_mass_in_electron_masses": {"300 K": [1.0, 1.0, 1.1, 1.3], "600 K": [1.4, 1.4, 1.4, 1.6], "900 K": [1.8, 1.8, 1.8, 2.0]}, "seebeck_mass_in_electron_masses": {"300 K": [3.0, 3.0, 3.2, 4.3], "600 K": [4.1, 4.1, 4.2, 4.5], "900 K": [4.3, 4.3, 4.3, 4.4]}, "highest_power_factor_over_relaxation_time_1e10_W_per_m_K2_s": {"300 K": 28, "600 K": 65, "900 K": 80}, "doping_at_that_power_factor_per_cm3": {"300 K": 1e+21, "600 K": 1e+21, "900 K": 1e+21}, "seebeck_coefficient_at_that_power_factor_microvolt_per_K": {"300 K": 116, "600 K": 193, "900 K": 238}, "gap_of_these_bands_eV": 1.5}, "ground_state": {"method": "r²SCAN", "program": "dft", "energy_above_hull_meV_per_atom": 0, "magnetic_order": "none"}, "notes_on_the_results": {"notes": ["HSE06's levels were calculated at every k-point. A rough fit to them, from r²SCAN's bands, served only to choose the first of those k-points.", "The bands have a gap of 1.50 eV, against a gap of 1.09 eV in r²SCAN with spin–orbit coupling.", "Within 0.3 eV of their top, the valence bands have maxima at Γ (one valley), at the zone-boundary point k = (0, 0.5, 1) (3 valleys, 0.02 eV lower), at Γ (one valley, 0.09 eV lower) and at Γ (one valley, 0.13 eV lower). Here k is in the reciprocal axes of the conventional cell. Valleys with a barrier of under 15 meV between them count as one. Where two bands cross, the interpolation can make the crossing look like a valley.", "The sums count the calculated bands' states within 1.2 eV of the band edges, with BoltzTraP2's limit on the Fermi function's argument (fd._FD_XMAX) set to 60. For the second set, our script finds the mean squared velocity at each energy in bins of 0.005 meV, on up to eight randomly shifted k-meshes.", "BoltzTraP2 interpolated the bands from 337 k-points that symmetry leaves distinct, and misses further points near the edges by about 1 meV. As a check, the sums were repeated with those further points in the interpolation, with other random shifts. That changes the given tables of Seebeck coefficients and conductivities by 1% or less, with a coefficient's size taken as at least 86 μV/K and at most 500.", "The undoped crystal's own electrons and holes change the coefficient by 10 μV/K or more up to 10¹⁸ per cm³ at 900 K, and the second set's often at heavier doping and lower temperature too. Those values hang on the gap, and on giving electrons and holes the same relaxation time.", "The undoped values hang on the gap, and the coefficient above all on the assumption that electrons and holes have the same relaxation time. At 300 and 600 K so few carriers cross the gap that they aren't given.", "The highest power factor is sought among the dopings of 10¹⁷ to 10²¹ per cm³ that give the coefficient the carriers' own sign, and leave the Fermi level within 0.5 eV of the gap. At 300, 600 and 900 K it is still rising at one of those limits.", "The remaining notes are on the crystal's structure and ground state.", "Without spin–orbit coupling, a narrow gap in r²SCAN of a compound of Sb, Te, Hg or Tl can be too wide as well as too narrow."]}, "run_times": {"this_property": ["r²SCAN+SOC single point with band energies, 5 runs (6 atoms, 108 k-points): from 11 s (bands at 59 k-points) to 26 s (bands at 109 k-points) on 16 vCPUs (AMD EPYC), summing to 78 s.", "r²SCAN+SOC single point with band energies, 2 runs (6 atoms, 108 k-points): 11 s (bands at 3 k-points) and 14 s (bands at 8 k-points) on 4 vCPUs (AMD EPYC).", "Gaussian-process model of a hybrid's correction to the bands, 4 runs: 2 to 8 s each on 4 vCPUs (Intel Xeon), summing to 19 s.", "HSE06+SOC single point with band energies, 3 runs (6 atoms, 32 k-points, light settings): from 83 s (bands at 20 k-points) to 2.3 min (bands at 28 k-points) on 16 vCPUs (AMD EPYC), summing to 5.5 min.", "HSE06+SOC single point with band energies, 4 runs (6 atoms, 32 k-points, light settings): from 47 s (bands at 4 k-points) to 11 min (bands at 189 k-points) on 16 vCPUs (Intel Xeon), summing to 24 min.", "BoltzTraP2, band interpolation and Boltzmann transport, 2 runs (6 atoms, 22 bands): 47 s (377 irreducible k-points) and 50 s (337 irreducible k-points) on 4 vCPUs (AMD EPYC).", "BoltzTraP2, band interpolation and search for valleys (6 atoms, 22 bands, 337 irreducible k-points): 7 s on 4 vCPUs (AMD EPYC).", "Together these used 8.4 vCPU-hours."]}}